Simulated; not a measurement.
{"material": "amorphous SiO₂/largely crystalline HfO₂ with an oxide layer of 50% Dy and 50% Nb", "family": "dipole layers between amorphous silica and largely crystalline hafnia", "design": {"dopant": "Dy", "codopant": "Nb", "share": 50}, "added_cations_1e14_per_cm2": {"Dy": 3.63, "Nb": 3.63}, "method": "Learned potentials made this structure. NEP89 quenched the two films, and PET-MAD relaxed them, and then, with every mass set to 25 u, melted the middle of the stack at 5000 K, held it at 3200 K for 4.5 ps, cooled it to 1400 K in 9 ps and then to 100 K, and relaxed it. r²SCAN in our DFT code at 500 eV (PAW, Γ point, dipole correction) then relaxed it for up to 12 steps, towards 0.12 eV/Å. Atoms tagged 0 stayed where the potentials put them, and those tagged 2 moved as one body. The undoped stacks' and crystalline oxides' values were calculated beforehand in our DFT code, with the same PAW files. A threshold shift is the vacuum step of a blank, which is the same stack with a layer of HfO₂, less this stack's. The learned potential is poor for open 4f shells, so it melted Y in place of Dy, and only the DFT relaxation tells the two apart. There Dy is trivalent, with its 4f electrons held in the core, so their levels are left out of the gap.", "check_against_measurements": "This method missed its check: for six elements, differences between mean shifts were 0.32 V off, where 0.25 was allowed and predicting no change gives 0.44. That supports a large change's direction, and not its size. The other quantities are unchecked. Measured with Dy alone, in other stacks: about −0.25 V from a 1 nm cap, of which an unknown share reached the interface (Van Elshocht et al., Journal of Vacuum Science and Technology B 27, 209, 2009). No measured shift was compared for Nb.", "limits": "There is no silicon channel, gate metal or fixed charge, and the layer was put at the interface by hand. The potentials have no explicit long-range electrostatics. PET-MAD's energies favour large dipoles more than r²SCAN's do, so it probably exaggerates differences between layers. The slab's free faces can set its gap. The melt's height is fixed by an assumed volume for each oxide, which the added thickness mostly repeats.", "note": "This is one small glass. Its step scatters from glass to glass by 0.6 to 1.2 V, depending on the layer, so only the mean of many is a prediction. A state's shares are as our DFT code divides it among the atoms, and another division would give other shares.", "caution": "Some of these results are doubtful; see the notes after them.", "zero_of_the_shifts": "The blank only adds HfO₂ to HfO₂, which should shift nothing, yet its vacuum step lies 0.26 ± 0.05 V from that of the stack with no layer, for an unknown cause. So the zero of these shifts is unsure by about that much, and those from the blank were mostly more negative than the measured ones.", "threshold_shift_of_all_cells_V": {"mean": -0.308, "standard_error": 0.074, "cells": 126, "mean_from_the_stack_with_no_layer": -0.041}, "r2SCAN": {"vacuum_step_hafnia_less_silica_eV": -1.32, "slab_gap_eV": 3.606, "highest_filled_state_shares": {"O": 0.93, "Si": 0.01, "Hf": 0.02, "Dy": 0.01, "Nb": 0.03}, "lowest_empty_state_shares": {"O": 0.34, "Si": 0.01, "Hf": 0.07, "Dy": 0.02, "Nb": 0.57}, "threshold_shift_V": -0.521, "largest_force_left_eV_per_angstrom": 0.111, "dopants": {"Dy": {"effective_coordination_number": 5.35, "oxygen_bond_angstrom": 2.254, "share_of_its_oxygens_on_Si": 0.47, "share_of_its_oxygens_on_Hf": 0.21}, "Nb": {"effective_coordination_number": 4.63, "oxygen_bond_angstrom": 1.909, "share_of_its_oxygens_on_Si": 0.35, "share_of_its_oxygens_on_Hf": 0.24}}, "Si_O_Si_bridges": 39, "oxygens_on_one_Si": 17, "O_O_bonds": 0}, "structure_from_the_learned_potentials": {"cell_angstrom": [10.5, 10.5, 30.0], "elements": "O Si O Si O O Si Si O Si O Si O O O O Si O O O O Si Si O O O Si O O O O O Si O O O O Si O O O O Si O O Si Si Si O O O Si O O Si O O O O O O Si Si O O O O O Si Si Si Si O Hf O O Hf O O O Hf Hf O O O Hf O Hf O Hf O O Hf O O O O Hf O O O O O Hf Hf O O Hf Hf O O Hf Hf O Hf O O Hf O O O O O O O O Hf O Hf O Hf O O O O O O Hf O O O Hf Hf Hf O O O Dy Dy O O O O O Dy O O O O Nb Nb O Nb O O Dy O Nb", "tags": "001110000111110001010111100110010101011101101011111100110110000000000011112222222112121111212222121111112121222222222121111222211122121211112111111111111111111111111111", "positions_angstrom": [[10.264, 2.8, 5.685], [2.263, 7.018, 7.229], [7.036, 2.598, 15.561], [8.895, 1.008, 11.092], [4.022, 7.065, 10.93], [3.798, 2.827, 8.474], [10.419, 5.594, 7.725], [8.931, 3.667, 6.194], [3.517, 6.931, 6.226], [2.658, 6.542, 17.459], [5.861, 2.171, 9.848], [4.403, 2.938, 9.971], [0.051, 3.204, 15.212], [3.41, 2.015, 10.834], [2.628, 7.058, 8.81], [5.298, 7.05, 8.05], [6.586, 6.3, 8.642], [8.425, 9.007, 13.598], [7.691, 7.498, 8.707], [8.9, 6.692, 11.043], [1.378, 5.684, 7.046], [1.145, 0.185, 12.674], [5.826, 9.684, 15.774], [9.279, 2.332, 10.217], [0.063, 0.18, 11.218], [4.754, 1.205, 6.533], [3.985, 2.627, 6.87], [7.685, 0.315, 10.272], [2.634, 10.475, 12.112], [5.816, 10.239, 8.503], [1.142, 0.468, 6.315], [2.821, 5.412, 18.671], [9.658, 3.0, 8.755], [5.758, 0.024, 19.008], [2.437, 2.69, 6.321], [4.523, 1.57, 13.169], [10.167, 6.987, 8.501], [8.049, 0.035, 13.938], [5.523, 6.048, 12.74], [5.145, 8.361, 15.052], [7.506, 3.908, 5.407], [1.546, 8.413, 10.772], [6.111, 0.541, 9.9], [3.308, 9.922, 7.625], [2.044, 3.916, 13.622], [5.055, 7.336, 6.463], [0.477, 9.424, 10.104], [9.025, 7.411, 9.637], [6.327, 5.884, 10.176], [9.034, 0.47, 15.178], [9.482, 8.939, 9.917], [5.074, 5.831, 11.2], [1.452, 8.335, 6.721], [1.031, 9.946, 8.722], [2.505, 7.131, 10.388], [4.422, 4.383, 10.724], [5.306, 8.948, 6.239], [1.787, 5.856, 11.11], [6.505, 0.095, 14.52], [5.923, 6.235, 5.597], [10.247, 4.506, 8.907], [1.723, 9.815, 7.3], [6.281, 4.722, 6.169], [6.855, 5.044, 7.658], [4.933, 3.802, 6.241], [8.547, 2.899, 7.576], [9.44, 5.187, 6.504], [0.447, 2.175, 8.17], [0.943, 2.064, 6.6], [4.836, 10.209, 7.198], [3.96, 0.882, 11.863], [1.269, 2.684, 14.361], [0.162, 6.313, 13.424], [0.561, 9.322, 18.874], [0.622, 6.34, 24.529], [0.616, 8.782, 24.591], [9.371, 2.394, 24.168], [2.367, 6.389, 22.57], [4.117, 6.339, 24.528], [2.368, 1.142, 22.586], [2.367, 7.635, 24.16], [4.285, 3.902, 19.136], [1.21, 6.3, 16.801], [9.368, 9.114, 22.778], [3.96, 2.492, 20.523], [5.87, 2.394, 24.168], [4.125, 10.46, 20.974], [5.906, 1.392, 20.489], [9.198, 5.387, 18.929], [2.354, 6.468, 20.474], [5.865, 6.393, 22.57], [2.479, 0.094, 18.922], [0.62, 4.976, 23.052], [2.368, 3.86, 22.771], [7.619, 8.782, 24.593], [0.619, 3.538, 24.587], [7.646, 2.596, 20.865], [9.368, 7.638, 24.161], [9.323, 10.382, 18.882], [0.704, 7.76, 20.22], [9.658, 7.957, 18.068], [3.861, 6.41, 16.41], [9.277, 7.094, 15.426], [9.748, 6.186, 17.054], [4.118, 10.228, 23.069], [0.63, 10.399, 20.821], [9.371, 6.39, 22.574], [9.486, 6.589, 20.472], [7.62, 10.23, 23.071], [5.87, 3.864, 22.773], [7.62, 1.096, 24.546], [2.369, 2.391, 24.169], [0.618, 10.228, 23.069], [9.372, 3.86, 22.769], [7.622, 4.976, 23.05], [0.622, 1.094, 24.545], [4.117, 8.78, 24.589], [9.348, 1.403, 20.364], [4.12, 1.094, 24.544], [7.62, 5.31, 20.957], [4.102, 5.176, 20.883], [6.758, 6.416, 15.029], [0.61, 2.433, 20.425], [5.87, 9.118, 22.781], [7.622, 3.539, 24.583], [5.869, 1.146, 22.586], [5.868, 7.636, 24.16], [5.735, 8.03, 18.899], [7.435, 9.319, 18.89], [0.743, 1.97, 17.51], [4.118, 4.976, 23.052], [2.368, 9.114, 22.778], [7.799, 7.778, 20.26], [9.369, 1.14, 22.588], [7.568, 0.022, 20.804], [7.617, 6.341, 24.524], [5.978, 2.78, 18.938], [2.212, 1.375, 20.57], [4.02, 7.739, 20.711], [4.61, 0.159, 16.293], [4.118, 3.537, 24.585], [7.632, 3.978, 19.344], [4.155, 9.222, 19.349], [5.912, 6.65, 20.411], [3.088, 6.653, 13.778], [2.414, 1.861, 15.258], [0.758, 9.521, 13.641], [10.156, 9.066, 15.378], [8.459, 6.792, 13.201], [5.104, 0.001, 11.063], [3.4, 2.527, 17.797], [8.416, 1.032, 12.638], [0.839, 1.683, 13.155], [8.418, 4.575, 16.644], [9.139, 2.265, 16.516], [8.108, 4.588, 13.618], [7.005, 9.386, 16.866], [1.102, 9.9, 16.918], [8.83, 2.502, 18.676], [2.23, 1.163, 17.099], [7.184, 4.475, 15.141], [2.648, 7.917, 18.41], [4.865, 6.493, 14.718], [5.172, 4.449, 15.034], [5.914, 5.245, 18.968], [4.905, 2.062, 15.13], [0.682, 5.36, 20.972], [1.74, 5.667, 12.999]]}, "structure_after_r2SCAN": {"cell_angstrom": [10.5, 10.5, 30.0], "elements": "O Si O Si O O Si Si O Si O Si O O O O Si O O O O Si Si O O O Si O O O O O Si O O O O Si O O O O Si O O Si Si Si O O O Si O O Si O O O O O O Si Si O O O O O Si Si Si Si O Hf O O Hf O O O Hf Hf O O O Hf O Hf O Hf O O Hf O O O O Hf O O O O O Hf Hf O O Hf Hf O O Hf Hf O Hf O O Hf O O O O O O O O Hf O Hf O Hf O O O O O O Hf O O O Hf Hf Hf O O O Dy Dy O O O O O Dy O O O O Nb Nb O Nb O O Dy O Nb", "tags": "001110000111110001010111100110010101011101101011111100110110000000000011112222222112121111212222121111112121222222222121111222211122121211112111111111111111111111111111", "positions_angstrom": [[10.264, 2.8, 5.685], [2.263, 7.018, 7.229], [7.085, 2.372, 15.442], [8.915, 0.952, 11.051], [4.05, 7.024, 10.918], [3.798, 2.827, 8.474], [10.419, 5.594, 7.725], [8.931, 3.667, 6.194], [3.517, 6.931, 6.226], [2.71, 6.261, 17.238], [5.856, 2.142, 9.868], [4.394, 2.895, 9.971], [0.198, 3.208, 15.205], [3.401, 1.952, 10.81], [2.628, 7.058, 8.81], [5.298, 7.05, 8.05], [6.586, 6.3, 8.642], [8.398, 8.822, 13.518], [7.691, 7.498, 8.707], [8.884, 6.584, 10.971], [1.378, 5.684, 7.046], [1.119, 0.121, 12.659], [5.841, 9.471, 15.6], [9.285, 2.303, 10.208], [0.087, 0.152, 11.177], [4.754, 1.205, 6.533], [3.985, 2.627, 6.87], [7.696, 0.284, 10.223], [2.637, 10.461, 12.164], [5.816, 10.239, 8.503], [1.142, 0.468, 6.315], [2.874, 5.107, 18.417], [9.658, 3.0, 8.755], [5.846, -0.251, 18.767], [2.437, 2.69, 6.321], [4.598, 1.546, 13.108], [10.167, 6.987, 8.501], [8.053, -0.14, 13.847], [5.602, 5.948, 12.671], [5.195, 8.167, 14.839], [7.506, 3.908, 5.407], [1.583, 8.395, 10.771], [6.114, 0.517, 9.904], [3.308, 9.922, 7.625], [2.099, 3.76, 13.452], [5.055, 7.336, 6.463], [0.498, 9.383, 10.097], [9.027, 7.382, 9.624], [6.334, 5.834, 10.15], [9.046, 0.26, 15.088], [9.5, 8.891, 9.961], [5.078, 5.772, 11.153], [1.452, 8.335, 6.721], [1.031, 9.946, 8.722], [2.529, 7.108, 10.384], [4.404, 4.339, 10.72], [5.306, 8.948, 6.239], [1.807, 5.802, 11.022], [6.498, -0.057, 14.397], [5.923, 6.235, 5.597], [10.247, 4.506, 8.907], [1.723, 9.815, 7.3], [6.281, 4.722, 6.169], [6.855, 5.044, 7.658], [4.933, 3.802, 6.241], [8.547, 2.899, 7.576], [9.44, 5.187, 6.504], [0.447, 2.175, 8.17], [0.943, 2.064, 6.6], [4.836, 10.209, 7.198], [3.969, 0.837, 11.85], [1.32, 2.59, 14.268], [0.158, 6.186, 13.272], [0.672, 9.026, 18.615], [0.714, 6.029, 24.262], [0.709, 8.471, 24.324], [9.464, 2.083, 23.901], [2.46, 6.078, 22.303], [4.21, 6.028, 24.26], [2.461, 0.83, 22.319], [2.46, 7.324, 23.892], [4.379, 3.603, 18.83], [1.319, 6.004, 16.487], [9.46, 8.803, 22.51], [4.043, 2.199, 20.213], [5.963, 2.083, 23.901], [4.214, 10.166, 20.718], [5.997, 1.12, 20.226], [9.324, 5.126, 18.682], [2.441, 6.171, 20.219], [5.958, 6.082, 22.303], [2.594, -0.187, 18.673], [0.713, 4.665, 22.785], [2.461, 3.548, 22.504], [7.712, 8.471, 24.326], [0.712, 3.227, 24.32], [7.736, 2.301, 20.593], [9.461, 7.326, 23.894], [9.415, 10.084, 18.624], [0.772, 7.464, 19.969], [9.845, 7.697, 17.7], [3.976, 6.194, 16.27], [9.277, 6.806, 15.235], [9.858, 5.861, 16.787], [4.211, 9.917, 22.802], [0.732, 10.097, 20.552], [9.464, 6.078, 22.307], [9.59, 6.292, 20.24], [7.712, 9.919, 22.804], [5.963, 3.553, 22.506], [7.712, 0.785, 24.278], [2.462, 2.08, 23.902], [0.711, 9.917, 22.802], [9.465, 3.549, 22.502], [7.715, 4.665, 22.783], [0.715, 0.784, 24.278], [4.209, 8.469, 24.322], [9.45, 1.109, 20.111], [4.212, 0.783, 24.277], [7.702, 5.012, 20.686], [4.203, 4.879, 20.605], [6.797, 6.184, 14.982], [0.7, 2.136, 20.216], [5.962, 8.807, 22.514], [7.715, 3.228, 24.316], [5.962, 0.834, 22.319], [5.96, 7.325, 23.892], [5.825, 7.751, 18.662], [7.52, 9.044, 18.662], [0.849, 1.63, 17.297], [4.211, 4.664, 22.785], [2.46, 8.803, 22.511], [7.915, 7.478, 19.966], [9.462, 0.83, 22.321], [7.658, -0.277, 20.546], [7.71, 6.03, 24.256], [6.087, 2.498, 18.664], [2.302, 1.08, 20.32], [4.103, 7.446, 20.45], [4.585, -0.128, 16.158], [4.211, 3.226, 24.318], [7.734, 3.71, 19.066], [4.242, 8.94, 19.1], [5.989, 6.347, 20.136], [3.121, 6.472, 13.666], [2.446, 1.641, 15.042], [0.715, 9.415, 13.566], [10.115, 8.817, 15.28], [8.426, 6.593, 13.102], [5.101, -0.057, 11.043], [3.566, 2.26, 17.438], [8.426, 0.895, 12.59], [0.712, 1.6, 13.132], [8.416, 4.303, 16.524], [9.243, 2.078, 16.325], [8.104, 4.367, 13.471], [7.048, 9.136, 16.642], [1.244, 9.602, 16.66], [8.969, 2.242, 18.454], [2.331, 0.834, 16.835], [7.192, 4.234, 14.998], [2.68, 7.623, 18.194], [4.934, 6.3, 14.585], [5.202, 4.22, 14.888], [5.998, 4.968, 18.678], [4.942, 1.886, 15.111], [0.781, 5.06, 20.713], [1.746, 5.53, 12.898]]}, "notes_on_the_results": {"known_limit": "Where our DFT code holds a lanthanide's 4f shell in the core, it uses pslibrary's PAW files with an added f projector. That projector was set by agreement with VASP, so a repeat in VASP isn't wholly independent. "}, "run_times": ["melt and quench of 2 cells with the learned potential PET-MAD, 64 runs (168 atoms): 1,987 to 5,715 s each on 4 vCPUs (AMD EPYC, Intel Xeon).", "r²SCAN relaxation in our DFT code, 127 runs (168 atoms): 121 to 622 s each on 16 vCPUs (AMD EPYC, Intel Xeon).", "HSE06 single point in our DFT code, 4 runs (168 atoms): 424 to 1,151 s each on 16 vCPUs (AMD EPYC, Intel Xeon)."]}